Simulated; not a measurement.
{"formula": "KBeP", "space_group": "C2/m", "property": "spin–orbit splittings at the band edges", "method": {"name": "r²SCAN with spin–orbit coupling", "program": "dft", "known_error": "In our tests on 11 semiconductors with no atom heavier than tellurium, r²SCAN's split-off energies were typically 5% under the measured ones (in Carrier and Wei, arXiv:cond-mat/0403409), while its gaps are usually too narrow, and its spin splittings have had only one test against measurement (Sakano et al., arXiv:1205.3005)."}, "notes": ["The bands, and so the gap, were made self-consistent with spin–orbit coupling, with no atom moved.", "The crystal has an inversion, which with time reversal keeps every level twofold, so no band's spins are split.", "Coordinates of k are in the reciprocal axes of the conventional cell.", "The remaining notes are on the crystal's structure and ground state.", "The gap in r²SCAN is typically 20 to 30% too narrow, by our tests."], "structure": {"cell": {"a": 12.736, "b": 3.712, "c": 5.964, "beta": 105.2}, "sites": [["K", "4i", 0.0887, 0, 0.3119], ["Be", "4i", 0.215, 0, 0.9145], ["P", "4i", 0.359, 0, 0.1994]], "relaxed_in": "r²SCAN", "starting_structure": "a calculated one from the Alexandria database"}, "values": {"r²SCAN_gap_without_the_coupling_eV": 2.35, "r²SCAN_gap_with_the_coupling_eV": 2.35, "valence_top_at": "near k = (0.96, 0, 0.02)", "conduction_bottom_at": "near k = (0.31, 0.47, 0.11)", "valence_spin_splitting_meV": 0, "valence_spin_splitting_coefficient_α_eV_Å": 0, "conduction_spin_splitting_meV": 0, "conduction_spin_splitting_coefficient_α_eV_Å": 0}, "ground_state": {"method": "r²SCAN", "program": "dft", "energy_above_hull_meV_per_atom": 0, "magnetic_order": "none"}, "notes_on_the_results": {"notes": ["Without the coupling, neither edge is a threefold level that lies clear of the other bands, so no split-off energy is given."]}, "run_times": {"this_property": ["r²SCAN+SOC single point with band energies (6 atoms, 72 k-points, with a search for the band edges over many further k-points): 9 s on 16 vCPUs (Intel Xeon)."]}}